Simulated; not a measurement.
{"formula": "W2Mn5SiB2", "space_group": "P4/mbm", "property": "Bader charges", "method": {"name": "r²SCAN, with Bader's analysis of the density", "program": "our DFT code", "known_error": "In our tests on over 100 crystals, our DFT code's and VASP's mean charges of an element differed by 0.01 e in the median, and by about 0.3 e at most, in perchlorates, where our DFT code's match a calculation with all the electrons."}, "notes": ["Sites are numbered by element in the order of the structure's list, and are given only where an element's atoms differ by 0.05 e or more.", "A Bader charge is not an oxidation state: in a salt it's usually smaller, and in an alloy it also counts how the atoms share the space.", "Our own script averages the atoms' charges, and gives any maximum of the density on a bond between two like atoms of a non-metal or metalloid to those atoms.", "Electrons between the atoms, as in an electride, count as an atom's unless the density has a maximum there.", "The values leave out spin–orbit coupling.", "The remaining notes are on the crystal's structure and ground state.", "r²SCAN can give a metal moments that are too large, or that the real one lacks, and can choose the wrong order."], "caution": "The crystal's structure or ground state is in some doubt; see the notes after the results.", "values": {"mean_charges_e": {"W": 0.64, "Mn": 0.15, "Si": -0.14, "B": -0.94}, "charges_of_unlike_sites_e": {"Mn1": 0.22, "Mn2": 0.13}, "mean_basin_volumes_Å3": {"W": 13.9, "Mn": 9.9, "Si": 12.2, "B": 8.3}}, "structure": {"cell": {"a": 8.506, "c": 2.933}, "sites": [["W", "4g", 0.1767, 0.6767, 0], ["Mn", "2c", 0, 0.5, 0.5], ["Mn", "8j", 0.0635, 0.2139, 0.5], ["Si", "2a", 0, 0, 0], ["B", "4g", 0.3757, 0.8757, 0]], "relaxed_in": "r²SCAN", "starting_structure": "a calculated one from the Alexandria database"}, "ground_state": {"method": "r²SCAN", "program": "our DFT code", "energy_above_hull_meV_per_atom": 148, "magnetic_order": "antiferromagnetic", "kind_of_order_is_decided_in_this_method": false}, "notes_on_the_results": {"notes": ["The remaining notes are on the crystal's structure and ground state.", "The magnetic order is undecided, since the lowest states are too close to rank with confidence."]}, "run_times": {"this_property": ["Our DFT code, r²SCAN single point with Bader charges (40 atoms, 192 k-points, spin-polarised): 3.4 min on 16 vCPUs (AMD EPYC)."]}}